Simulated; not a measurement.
{"formula": "LuOs2Si2", "space_group": "I4/mmm", "property": "Bader charges", "method": {"name": "r²SCAN, with Bader's analysis of the density", "program": "our DFT code", "known_error": "In our tests on over 100 crystals, our DFT code's and VASP's mean charges of an element differed by 0.01 e in the median, and by about 0.3 e at most, in perchlorates, where our DFT code's match a calculation with all the electrons."}, "notes": ["A Bader charge is not an oxidation state: in a salt it's usually smaller, and in an alloy it also counts how the atoms share the space.", "Our own script averages the atoms' charges, and gives any maximum of the density on a bond between two like atoms of a non-metal or metalloid to those atoms.", "Electrons between the atoms, as in an electride, count as an atom's unless the density has a maximum there.", "The values leave out spin–orbit coupling."], "values": {"mean_charges_e": {"Lu": 1.78, "Os": -1.62, "Si": 0.73}, "mean_basin_volumes_Å3": {"Lu": 14.1, "Os": 21.8, "Si": 11.8}}, "structure": {"cell": {"a": 4.141, "c": 9.49}, "sites": [["Lu", "2a", 0, 0, 0], ["Os", "4d", 0, 0.5, 0.25], ["Si", "4e", 0, 0, 0.3725]], "relaxed_in": "r²SCAN", "starting_structure": "a calculated one from the Materials Project"}, "ground_state": {"method": "r²SCAN", "program": "our DFT code", "energy_above_hull_meV_per_atom": 0, "magnetic_order": "none"}, "run_times": {"this_property": ["Our DFT code, r²SCAN single point with Bader charges (5 atoms, 1,152 k-points): 32 s on 4 vCPUs (AMD EPYC)."]}}